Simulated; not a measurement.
{"formula": "Ba2YFe3O8", "space_group": "P4/mmm", "property": "vacancy", "of": {"defect": "Ba vacancy", "charge": 0}, "method": {"name": "r²SCAN+U (U = 2.5 eV on Fe) supercell, relaxed in a fixed cell", "program": "dft", "known_error": ""}, "notes": ["It is in an antiferromagnetic supercell of 112 atoms that repeats every 11.1 Å.", "In the compound the chemical potential of Ba is at most its element's, and wherever it is lower, the vacancy costs less by as much.", "Only the neutral defect was calculated, though in a crystal with a gap a charged one may cost less.", "The remaining notes are on the crystal's structure and ground state.", "In our tests on oxides, the gap in r²SCAN with a U missed measured ones by 0.5 eV on average, and was about as often too wide as too narrow.", "r²SCAN+U can choose the wrong magnetic order, or give one to a crystal that really has none."], "structure": {"cell": {"a": 3.924, "c": 11.835}, "sites": [["Ba", "2g", 0, 0, 0.3376], ["Y", "1a", 0, 0, 0], ["Fe", "1d", 0.5, 0.5, 0.5], ["Fe", "2h", 0.5, 0.5, 0.1599], ["O", "2e", 0, 0.5, 0.5], ["O", "2h", 0.5, 0.5, 0.3156], ["O", "4i", 0, 0.5, 0.1173]], "relaxed_in": "r²SCAN+U (U = 2.5 eV on Fe)", "starting_structure": "a calculated one from the Materials Project"}, "values": {"formation_energy_with_its_atom_put_in_its_element_eV": 6.67, "element_as": "bcc Ba (space group Im-3m)", "change_of_net_moment_muB": 0.0}, "ground_state": {"method": "r²SCAN+U", "program": "dft", "energy_above_hull_meV_per_atom": 1, "magnetic_order": "antiferromagnetic"}, "notes_on_the_results": {"notes": ["Relaxing moves the nearest atoms: 12 O by 0.05 Å outwards on average.", "The crystal's gap in r²SCAN+U is 1.48 eV, and the vacancy leaves 2.0 holes in the valence band or near it. Electrons or holes crowd the band of so small a cell, and an estimate of that, 0.98 eV, has been taken off the energy. Even so, the vacancy's energy can lie 0.5 eV from a lone one's.", "If Ba's charge in the crystal is +2, as was assumed, its vacancy leaves two holes. A U can hold them on single atoms, so relaxations were started with them on chosen atoms, and with none chosen. In the lowest, no single atom with a U takes up much of them. Of the three starts, one ended in that state. The start on 1 Fe at 3.4 Å and 1 Fe at 3.5 Å ended with them partly on 1 Fe at 3.4 Å and 1 Fe at 6.5 Å, 0.77 eV higher, and with a net moment of 2.0 μB in the cell against the lowest's 0.0. The start on 1 Fe at 3.4 Å and 1 Fe at 6.5 Å ended with them partly on 1 Fe at 3.4 Å and 1 Fe at 6.5 Å, 0.77 eV higher, and with a net moment of 2.0 μB in the cell against the lowest's 0.0. No start put a lone hole on a single anion. Other placements may be lower.", "A learned potential (PET-OMat) gave DFT its first guess, and found no other low minimum by pushing the atoms around this vacancy. Two further starting structures for DFT had a new bond between two of the vacancy's anions. Those gave no clearly lower form. Also relaxed: the same site from a starting structure with bonded anions, 0.73 eV higher, but 0.26 eV lower without our estimates for crowded bands (its largest move is Fe's 0.18 Å); the same site from a starting structure with bonded anions, 0.77 eV higher, but 0.19 eV lower without our estimates for crowded bands (its largest move is Fe's 0.16 Å)."]}, "run_times": {"this_property": ["The learned potential PET-OMat, relaxations of a supercell with a vacancy (111 atoms, 1 defect position): 76 s on 16 vCPUs (AMD EPYC).", "r²SCAN+U relaxation in a fixed cell, 11 runs (9 k-points, spin-polarised): from 3.3 min (112 atoms, 6 steps) to 14 min (111 atoms, 24 steps) on 16 vCPUs (AMD EPYC), summing to 85 min.", "r²SCAN+U single point, 2 runs (28 atoms, spin-polarised): 45 s (36 k-points) and 56 s (48 k-points) on 4 vCPUs (AMD EPYC).", "r²SCAN+U single point, 3 runs (111 atoms, 12 k-points, spin-polarised): 1.9 to 2.2 min each on 16 vCPUs (AMD EPYC), summing to 6.3 min.", "Together these used 25 vCPU-hours.", "Its runs, timed or not, include those on the perfect crystal, but not any shared ones behind its element's energy."]}}